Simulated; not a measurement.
{"property": "capture of carriers at a defect's level", "host": "crystalline InGaZnO₄, with Ga and Zn ordered in rows", "formula": "InGaZnO4", "space_group": "P2/m", "defect": "Al on a site of Ga next to a vacancy of In", "symbol": "Al_Ga–v_In", "level": "(-2/-3)", "lies_on": "site 2 of In's 2 kinds (6 O at a mean 2.19 Å in the crystal)", "series": ["Capture at the levels of Al_Ga–v_In in crystalline InGaZnO₄, with Ga and Zn ordered in rows", "Capture at the (-2/-3) level of Al_Ga in crystalline InGaZnO₄, with Ga and Zn ordered in rows, alone and with a neighbouring defect", "Capture at the (-2/-3) level of v_In in crystalline InGaZnO₄, with Ga and Zn ordered in rows, alone and with a neighbouring defect"], "method": "Every value is calculated by DFT, and not measured, in our plane-wave PAW DFT code. Each is under its method's name: the screened hybrid HSE06; DD-r²SCAN, which is r²SCAN with a share of 1/ε∞ = 0.247 of unscreened exact exchange; the middle-range hybrid HISS; or plain r²SCAN, whose gap is too narrow. The cell has 168 sites, on r²SCAN's lattice, with one mean-value k-point and smooth cutoffs centred on 510 eV (HSE06 and HISS) and 540 eV (DD-r²SCAN and r²SCAN). Each charge's start came from a search of many sites, shapes and spins in r²SCAN and HSE06, on an earlier build. HSE06 relaxed those starts. To find two states that a downhill path joins, one charge's structure is then given the other charge and relaxed. Each method relaxed both states at those spins, and followed each along the line through the minima, with closed shells kept unpolarised. Lower electronic states were searched for at both minima's structures, and not at the other points. The points take a looser SCF tolerance than the default, which moved a test's energy by under 0.2 meV. Where the carrier leaves its orbital on the defect, the difference of the two curves is extended as a straight line. Levels have Kumagai and Oba's correction (Phys. Rev. B 89, 195205), and count from that method's own band edges. The ions beyond the cell are added, as a second vibration that a point charge displaces, to the relaxation energies, Huang–Rhys factors, light, barriers and cross-sections. Cross-sections follow Alkauskas, Yan and Van de Walle (Phys. Rev. B 90, 075202), on each method's anharmonic curves. All take HSE06's electron–phonon coupling with the bands within 26 meV of the edge, uncorrected for the cell's charge, and a point charge's Sommerfeld factor at HSE06's harmonic mean mass. That analysis is by our own code. There is no spin–orbit coupling, dispersion term, vibrational entropy or narrowing of the gap by vibrations.", "lab_check": {"result": "This kind missed most of the marks that were set before it was compared with measurements. Only its levels passed. The figures are HSE06's, mostly for Si, Ge and GaN, and no gate oxide or silicon nitride was checked.", "levels": "Passed in HSE06 and DD-r²SCAN, and missed in the other two. 55 of 57 were found, and missed by 0.13 eV on average (10% of the gap), and by up to 0.67. DD-r²SCAN's missed by 0.13, HISS's by 0.18 and r²SCAN's by 0.28. Differences within a host missed by 0.14 eV, which is 90% of their mean size, though those over 0.2 eV had the right sign in 93% of pairs. The only three in oxides (Ga₂O₃ and ZnO) were all about 0.4 eV too shallow (34 to 71% of their depth). HSE06's gaps of GaN and AlN are 8% too narrow, and the other hybrids' 5 to 16% too wide. Oxides' gaps may be further off.", "relaxation_energies": "Missed. 20 were too large by 0.17 eV on average (53% of the measured mean), as an offset and not a factor, and the other hybrids' were larger still. In GaN about 0.07 eV of that comes from how the measured ones are defined. Changes within a host were good to 28%, and those over 0.1 eV had the right sign in 96% of pairs. Ten phonon energies were 37% too low, largely as they leave out the ions beyond the cell.", "light": "Missed. All 16 energies were too low, by 0.45 eV on average (17%; DD-r²SCAN's missed by 12% and HISS's by 11%) and by up to 1.3 in ZnO, though changes over 0.2 eV within a host all had the right sign. Ten widths in GaN were within 11% on average, but their order was unreliable.", "cross_sections": "Missed badly. 30 of 44 got a value. The 16 that release under three times their relaxation energy were off by a median factor of 10, and by up to 10⁵. The other 14 were off by a median factor of about 6,000, and by up to 10¹⁰ or more, nearly all too low, as were all 7 at attractive centres.", "barriers": "Missed. The cross-sections' own had a value for only 11, which missed by 0.02 eV on average, or as much as their size. Of the 16 classical barriers on the curves, 8 were under 0.1 eV, and the rest were 0.12 to 2.3 eV. So a high barrier or a small cross-section here doesn't show that the real capture is slow."}, "known_error": "A random sample, of 69 levels of 25 defects, was repeated in HSE06 in a cell about twice as large, at one k-point. In gaps over 2 eV the levels moved by 0.3% of the gap on average, the relaxation energies by 1.5% of their mean and the barriers by 5% of theirs. In narrower gaps those were 1.3%, 7% and 27%, the last mostly in a few cases. Cross-sections typically moved under twofold, but at worst by over 10⁵ (in Ge). By the later, fuller set of those repeats, about one in nine distances between the minima, and one in seven Huang–Rhys factors, moved by 10% or more. Searching 26 crossings in all coordinates changed their barriers by about 20% of their mean, and lowered 5 by over 0.1 eV. In a small cell, VASP's HSE06 repeated 172 sums of the two relaxation energies to 0.3% of their mean in the wider gaps, and to 0.5% in the narrower. In one more it ended in another electronic state, and was 55% higher. A barrier that rests on an extended curve is rough. Searching 61 defects again, with three times the random moves, found a lower state at 7 of their 183 stable charges (4%).", "definitions": "Q is the mass-weighted distance along the straight line from the higher charge's minimum (x = 0) to the lower's (x = 1). A charge's relaxation energy is its energy at the other's structure above its own minimum. Its phonon energy is from the cell's curvature along Q about that minimum, and its Huang–Rhys factor counts the phonons in its relaxation. A barrier on the curves is the least classical energy at which the two states meet, with the carrier at its band's edge. Tunnelling or a crossing off the line can make a real activation energy far lower, and a repulsive centre's field adds to it. Marcus's is (released − λ)²/4λ, for the mean relaxation energy λ, where the two are within twofold. A capture is inverted if it releases more than the final charge's relaxation energy. Light's energies are vertical ones, between the level and that band's edge. They're given where they lie in the gap and both charges keep the carrier on the defect, and don't show that it glows. A width is at half height, for a Gaussian. It takes one vibration along the line for all those in the cell, and so is narrower than they would give wherever soft and stiff ones both take part. A cross-section is for direct capture by many phonons alone, into one final structure, and is the coefficient over √(3kT/m), with the density-of-states mass. It leaves out capture through excited or hydrogen-like states, other vibrations, Auger capture and light, so a real one can be far larger. The carrier is taken to be in its band, though many oxides trap holes by themselves. A host's atom between the sites, with an empty site beside it, has sometimes just swung aside by about 1 Å, with its bonds whole. A small v is a vacancy.", "notes_with_values_in_HSE06_unless_they_name_another_method": ["Some of these results are doubtful; see the notes after them."], "band_gap_eV": {"HSE06": 3.02, "DD-r²SCAN": 4.08, "HISS": 4.04, "r²SCAN": 1.79}, "level_above_valence_band_eV": {"HSE06": 1.5, "DD-r²SCAN": 2.19, "HISS": 2.09, "r²SCAN": 0.72}, "distance_between_the_minima_u½Å": {"HSE06": 2.95, "DD-r²SCAN": 3.06, "HISS": 3.15, "r²SCAN": 0.92}, "longest_move_of_an_atom_Å": {"HSE06": 0.19, "DD-r²SCAN": 0.19, "HISS": 0.2, "r²SCAN": 0.04}, "part_of_each_relaxation_energy_from_ions_beyond_the_cell_eV": 0.26, "states": [{"charge": -2, "net_spin_μB": 1, "structure_in_HSE06": "One Al lies on a 5-fold site of Ga, with 5 O at 1.79 to 2.14 Å. A 6-fold site of In is empty, 3.63 Å from the Al.", "relaxation_energy_eV": {"HSE06": 0.9, "DD-r²SCAN": 1.18, "HISS": 1.27, "r²SCAN": 0.34}, "phonon_energy_meV": {"HSE06": 27, "DD-r²SCAN": 28, "HISS": 28, "r²SCAN": 30}, "Huang_Rhys_factor": {"HSE06": 27.0, "DD-r²SCAN": 37.0, "HISS": 40.0, "r²SCAN": 6.4}}, {"charge": -3, "net_spin_μB": 0, "structure_in_HSE06": "One Al lies on a 5-fold site of Ga, with 5 O at 1.79 to 2.14 Å. A 6-fold site of In is empty, 3.63 Å from the Al.", "relaxation_energy_eV": {"HSE06": 1.22, "DD-r²SCAN": 1.3, "HISS": 1.38, "r²SCAN": 0.39}, "phonon_energy_meV": {"HSE06": 33, "DD-r²SCAN": 33, "HISS": 33, "r²SCAN": 36}, "Huang_Rhys_factor": {"HSE06": 33.0, "DD-r²SCAN": 36.0, "HISS": 38.0, "r²SCAN": 7.3}}], "electron_capture": {"reaction": "Al_Ga–v_In(-2) + e⁻ → Al_Ga–v_In(-3)", "centre": "repulsive", "energy_released_eV": {"HSE06": 1.52, "DD-r²SCAN": 1.9, "HISS": 1.96, "r²SCAN": 1.07}, "barrier_on_the_curves_eV": {"HSE06": 0.02, "DD-r²SCAN": 0.06, "HISS": 0.06}, "Marcus's_barrier_eV": {"HSE06": 0.05, "DD-r²SCAN": 0.09, "HISS": 0.07, "r²SCAN": 0.34}, "emitted_light_eV": {"HSE06": 0.29, "DD-r²SCAN": 0.59, "HISS": 0.57, "r²SCAN": 0.68}, "its_width_at_0_K_eV": {"r²SCAN": 0.36}, "absorbed_light_that_frees_the_carrier_eV": {"HSE06": 2.42, "DD-r²SCAN": 3.07, "HISS": 3.23, "r²SCAN": 1.41}, "no_cross_section": "No usable electron–phonon coupling was obtained."}, "hole_capture": {"reaction": "Al_Ga–v_In(-3) + h⁺ → Al_Ga–v_In(-2)", "centre": "attractive", "energy_released_eV": {"HSE06": 1.5, "DD-r²SCAN": 2.19, "HISS": 2.09, "r²SCAN": 0.72}, "barrier_rests_on_an_extended_curve_in": "HSE06, DD-r²SCAN, HISS and r²SCAN", "barrier_on_the_curves_eV": {"HSE06": 0.07}, "Marcus's_barrier_eV": {"HSE06": 0.05, "DD-r²SCAN": 0.18, "HISS": 0.11, "r²SCAN": 0.09}, "emitted_light_eV": {"HSE06": 0.6, "DD-r²SCAN": 1.01, "HISS": 0.81, "r²SCAN": 0.38}, "its_width_at_0_K_eV": {"DD-r²SCAN": 0.48, "HISS": 0.51}, "absorbed_light_that_frees_the_carrier_eV": {"HSE06": 2.73, "DD-r²SCAN": 3.49, "HISS": 3.47, "r²SCAN": 1.11}, "doubts_on_the_cross_section": "A value over 2.1e-14 cm² passes what s-wave scattering allows at 300 K, so it only shows that the capture is very fast.", "direct_multiphonon_cross_section_at_300_K_cm²": {"HSE06": 4.2e-14, "DD-r²SCAN": 2.9e-16, "HISS": 5e-15, "r²SCAN": 4.3e-15}, "its_range_among_the_hybrids_in_decades": 2.2, "in_HSE06": {"coupling_eV_per_u½Å": 0.012, "coupling_taken_at": "Al_Ga–v_In(-2)", "Sommerfeld_factor_at_300_K": 53.0, "coefficient_at_300_K_cm³_per_s": 3.4e-07, "cross_section_cm²": {"150 K": 5.1e-14, "450 K": 4e-14}, "its_activation_energy_near_300_K_eV": 0.0}}, "agreement_between_methods": {"the_level_lies": {"in the gap's lower half": "HSE06 and r²SCAN", "in the gap's upper half": "DD-r²SCAN and HISS"}, "the_lower_barrier_on_the_curves_is": {"the electron's": "HSE06, DD-r²SCAN and HISS", "the hole's": "r²SCAN"}, "the_electron's_capture_is": {"inverted": "HSE06, DD-r²SCAN, HISS and r²SCAN"}, "the_hole's_capture_is": {"inverted": "HSE06, DD-r²SCAN, HISS and r²SCAN"}, "range_of_λ_among_the_hybrids_as_percent_of_its_mean": 22}, "atoms_in_HSE06": {"orbital_that_takes_the_carrier": "By Löwdin's projections at x = 0.5 and one k-point, which can make like atoms differ, it has 80% on O6 (mostly p), and 2% on the half of the atoms that is furthest from the defect.", "bonds_and_near_distances_that_change_most_Å_from_-2_to_-3": ["Zn1–O12 2.208 → 2.402", "In1–O6 2.229 → 2.055", "In2–O6 2.229 → 2.055", "Zn1–O6 2.020 → 1.885", "O8–O9 3.632 → 3.728", "O10–O6 3.676 → 3.767", "O10–O9 4.900 → 4.981", "Ga2–O13 2.165 → 2.091", "Ga1–O11 2.159 → 2.087"], "shortest_distances_between_a_vacancy's_neighbours_Å": ["O–O 3.11 → 3.15 (2.86 in the perfect crystal)", "O–O 3.11 → 3.15 (2.86 in the perfect crystal)", "O–O 3.14 → 3.14 (2.86 in the perfect crystal)", "O–O 3.19 → 3.20 (2.86 in the perfect crystal)", "O–O 3.24 → 3.29 (2.95 in the perfect crystal)", "O–O 3.30 → 3.35 (2.95 in the perfect crystal)"], "columns": "atom | place at x = 0, in Å from the defect's middle | move to x = 1, in Å | moments at x = 0 and 1, in μB | Bader charges likewise", "nearest_atoms": ["Al1 | 0.01 0.97 -1.53 | 0.00 -0.01 0.00 | 0.00 0.00 | 2.57 2.57", "O1 | 0.01 1.19 0.24 | 0.01 0.01 0.00 | 0.00 0.00 | -1.46 -1.46", "O2 | 1.58 1.84 -1.89 | 0.00 -0.01 0.00 | 0.00 0.00 | -1.47 -1.47", "O3 | 0.07 -0.85 -1.73 | -0.01 -0.01 -0.02 | 0.00 0.00 | -1.46 -1.47", "O4 | -1.58 1.88 -1.79 | 0.00 0.00 0.00 | 0.00 0.00 | -1.47 -1.47", "O5 | 0.02 0.95 -3.67 | 0.00 0.00 0.00 | 0.00 0.00 | -1.40 -1.40", "O6 | -1.82 -2.01 0.40 | -0.07 -0.04 0.04 | 0.87 0.00 | -0.74 -1.30", "O7 | 1.84 0.10 2.61 | 0.01 -0.01 0.00 | 0.00 0.00 | -1.29 -1.30", "O8 | -0.05 -3.09 2.72 | 0.01 -0.05 0.03 | 0.01 0.00 | -1.31 -1.32", "O9 | -1.86 0.06 2.72 | -0.04 0.03 0.03 | 0.01 0.00 | -1.31 -1.32", "O10 | 1.86 -2.04 0.31 | 0.02 -0.01 -0.01 | 0.00 0.00 | -1.32 -1.32", "Zn1 | -1.61 -1.88 -1.61 | -0.04 -0.02 0.18 | 0.02 0.00 | 1.36 1.35", "In1 | -1.65 -3.86 1.62 | -0.01 0.10 -0.09 | 0.01 0.00 | 1.98 1.97", "In2 | -3.34 -0.94 1.62 | 0.08 -0.05 -0.09 | 0.01 0.00 | 1.98 1.97", "O11 | -3.38 -1.02 -1.87 | -0.03 0.01 -0.04 | 0.01 0.00 | -1.34 -1.34", "O12 | -1.74 -1.97 -3.81 | -0.01 -0.01 -0.01 | 0.00 0.00 | -1.35 -1.35", "Ga1 | -3.38 -1.01 -4.03 | 0.00 0.00 0.03 | 0.00 0.00 | 1.98 1.99", "O13 | -1.74 -3.85 -1.86 | 0.00 -0.03 -0.04 | 0.01 0.00 | -1.33 -1.34", "Ga2 | -1.72 -3.87 -4.02 | 0.00 0.00 0.03 | 0.00 0.00 | 1.98 1.99"]}, "curves_in_HSE06": {"columns": "x | Q in u½Å | the cell's energy in eV above its own minimum, of Al_Ga–v_In(-2) | of Al_Ga–v_In(-3). Brackets mark a point that the curve leaves out, as one charge's electrons are changing their state there or before it, and a dash one that wasn't obtained.", "points": ["-1.90 | -5.61 | 2.605 | (6.347)", "-1.39 | -4.09 | 1.396 | 4.608", "-0.89 | -2.64 | 0.592 | 3.093", "-0.42 | -1.25 | 0.136 | 1.852", "0.00 | 0.00 | 0.000 | 0.963", "0.25 | 0.74 | 0.049 | 0.560", "0.50 | 1.47 | 0.195 | 0.257", "0.75 | 2.21 | 0.428 | 0.067", "1.00 | 2.95 | (0.641) | 0.000", "1.37 | 4.03 | (0.858) | 0.156", "1.71 | 5.05 | – | 0.620", "2.05 | 6.04 | – | 1.422", "2.38 | 7.03 | – | 2.626"]}, "host_crystal": {"primitive_cell_Å": ["6.6346 0.0248 0.0275", "-1.6479 2.8543 0.0000", "1.6985 0.9806 8.6074"], "supercell_matrix": [[-2, -3, 1], [0, 3, -1], [-1, -3, -1]], "nearest_image_Å": 13.2, "means_over_directions_in_r²SCAN": {"optical_permittivity": 4.05, "static_permittivity": 11.9, "mean_longitudinal_optical_phonon_meV": 70}, "masses_of_one_band_and_valley_in_HSE06": {"electron": {"density_of_states": 0.25, "harmonic_mean": 0.25}, "hole": {"density_of_states": 2.1, "harmonic_mean": 1.7}}}, "notes_on_the_results": {"notes_with_values_in_HSE06_unless_they_name_another_method": ["The search for starts, in HSE06 or r²SCAN, met a state a little under its own lowest Al_Ga–v_In(-2), at this charge or another, in which the host had rearranged further or another defect had formed. That state wasn't taken as a start.", "In HSE06 the carrier changes its orbital on the defect between the minima. The curves keep to one orbital, so barriers beyond that change are less sure."]}, "run_times": ["HSE06 relaxation and search for lower electronic states in our DFT code, 3 runs (167 atoms): 22 to 38 s each on one H100.", "HSE06 in our DFT code: both charges' relaxations, the points of both curves, and the searches for lower electronic states (167 atoms): 230 s on one H100.", "HSE06 relaxation of the perfect supercell, and band edges in the primitive cell, in our DFT code (168 atoms): 20 s on one H200.", "HSE06 electron–phonon couplings with the band edges in our DFT code (167 atoms): 208 s on one H100.", "DD-r²SCAN in our DFT code: both charges' relaxations, the points of both curves, and the searches for lower electronic states (167 atoms): 317 s on one H100.", "DD-r²SCAN relaxation of the perfect supercell, and band edges in the primitive cell, in our DFT code (168 atoms): 27 s on one H200.", "HISS in our DFT code: both charges' relaxations, the points of both curves, and the searches for lower electronic states (167 atoms): 317 s on one H100.", "HISS relaxation of the perfect supercell, and band edges in the primitive cell, in our DFT code (168 atoms): 41 s on one H200.", "r²SCAN in our DFT code: both charges' relaxations, the points of both curves, and the searches for lower electronic states (167 atoms): 1,223 s on 32 vCPUs (AMD EPYC 9755).", "r²SCAN relaxation of the perfect supercell, and band edges in the primitive cell, in our DFT code (168 atoms): 18 s on 32 vCPUs (AMD EPYC)."]}